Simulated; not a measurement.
{"formula": "Ca7Mg3", "space_group": "C2/m", "property": "plasma frequency and Fermi velocity", "method": {"name": "r²SCAN", "program": "The DFT code and BoltzTraP2 26.3.1", "known_error": "In our tests on 28 metals, its plasma frequencies missed the measured ones by 13% in the median and were mostly too high, most of all in the magnets Fe and FeSn, at 1.7 and 2.6 times the measured."}, "notes": ["BoltzTraP2 interpolated the bands from 10298 irreducible k-points. The sums over the Fermi surface are at 300 K, without spin–orbit coupling. The plasma frequency is Drude's, unscreened. All electrons are taken to have one mean free path λ, which isn't calculated. Correlations that make electrons heavier are left out."], "values": {"plasma_frequency_eV": 3.26, "rms_fermi_velocity_1e5_m_per_s": 3.58, "resistivity_times_mean_free_path_1e-16_ohm_m2": 18.4, "lowest_plasma_frequency_eV": 2.89, "highest_plasma_frequency_eV": 3.48, "resistivity_times_mean_free_path_along_best_axis_1e-16_ohm_m2": 16.7, "resistivity_times_mean_free_path_along_worst_axis_1e-16_ohm_m2": 21.4}, "structure": {"cell": {"a": 18.13, "b": 5.66, "c": 7.26, "beta": 104.49}, "sites": [["Ca", "2a", 0, 0, 0], ["Ca", "4i", 0.2037, 0, 0.6529], ["Ca", "4i", 0.375, 0, 0.1159], ["Ca", "4i", 0.4127, 0, 0.6436], ["Mg", "2c", 0, 0, 0.5], ["Mg", "4i", 0.1927, 0, 0.1708]], "relaxed_in": "r²SCAN", "starting_structure": "a calculated one from the Alexandria database"}, "ground_state": {"method": "r²SCAN", "program": "dft", "energy_above_hull_meV_per_atom": 39, "magnetic_order": "none"}, "notes_on_the_results": {"notes": ["The plasma frequency is 3.48 eV at 8° from c, 3.39 at 8° from the normal to the bc plane and 2.89 along b, with a root mean square of 3.26. On their own k-mesh, these sums have 1.15 states per eV and atom at the Fermi level.", "The resistivity times λ is 16.7 × 10⁻¹⁶ Ω m² normal to the ab plane, 17.6 along a and 21.4 along b, with a harmonic mean of 18.4."]}, "run_times": {"this_property": ["r²SCAN single point with band energies, 16 runs (10 atoms, 144 k-points): from 7 s (bands at 58 k-points) to 2.0 min (bands at 2,059 k-points) on 16 vCPUs (Intel Xeon), summing to 14 min.", "BoltzTraP2, band interpolation and Boltzmann transport, 4 runs (10 atoms, 10 bands): from 2 s (58 irreducible k-points) to 7 s (1,234 irreducible k-points) on 4 vCPUs (Intel Xeon), summing to 14 s.", "BoltzTraP2, band interpolation and Boltzmann transport, 2 runs (10 atoms, 10 bands): 48 s (3,455 irreducible k-points) and 6.3 min (10,298 irreducible k-points) on 32 vCPUs (AMD EPYC).", "Together these used 7.5 vCPU-hours."]}}